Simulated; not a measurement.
{"series": "Ions by the loss of X from LaHX2, in the gas", "what_changes": "the ligand X", "about": "These values are gathered from the members' own records, and the series may have further members that aren't given here. A pair of members is compared in the methods that have both. The methods disagree on it if two put it in opposite orders, each by more than any stated margin, and it's otherwise too close to tell if one is within that margin. Signs are counted likewise. A percentage is null where the mean size is within the margin. Agreement between methods doesn't show that they're right.", "quantities": [{"quantity": "the threshold at 0 K of dissociative attachment, with the electron on what is lost, in eV", "methods_and_checks": ["A threshold is the least energy that an electron has to bring for the parts at rest, with no barrier or resonance calculated, and a negative one means that the step gives out energy. Single points in PySCF, in a triple-zeta basis with diffuse functions (quadruple zeta for CCSD(T)), on ωB97X-D3(BJ) structures, with a shared spin–orbit shift and, unless the value is vertical, zero-point energy. A member may never have been made. Each ion has the lowest form that any start reached. Other isomers weren't searched for, and may lie lower. Thresholds of attachment aren't checked against measurements."], "members": [{"member": "e⁻ + LaCp2H → LaCpH + Cp⁻ (X = Cp)", "ωB97M-V": 2.68, "PBE0-D3(BJ)": 2.49, "r²SCAN-D4": 2.41, "B2GP-PLYP-D3(BJ)": 2.72}, {"member": "e⁻ + LaHEt2 → LaHEt + C2H5⁻ (X = Et)", "note": "LaHEt2 has 2 further La–C contacts at a bonding distance (2.90 Å) and 2 further La–H contacts at a bonding distance (2.46 Å). LaHEt has 1 further La–C contact at a bonding distance (2.86 Å) and 1 further La–H contact at a bonding distance (2.51 Å).", "ωB97M-V": 3.0, "PBE0-D3(BJ)": 2.98, "r²SCAN-D4": 2.9, "B2GP-PLYP-D3(BJ)": 3.0, "CCSD(T)": 2.9}, {"member": "e⁻ + LaH(iPr)2 → LaH(iPr) + iPr⁻ (X = iPr, isopropyl)", "note": "LaH(iPr)2 has 2 further La–C contacts at a bonding distance (2.90 Å) and 4 further La–H contacts at a bonding distance (2.50, 2.70 Å). LaH(iPr) has 2 further La–C contacts at a bonding distance (2.95 Å) and 2 further La–H contacts at a bonding distance (2.60, 2.61 Å).", "ωB97M-V": 2.87, "PBE0-D3(BJ)": 2.81, "r²SCAN-D4": 2.72, "B2GP-PLYP-D3(BJ)": 2.86, "CCSD(T)": 2.75}, {"member": "e⁻ + LaH(tBu)2 → LaH(tBu) + tBu⁻ (X = tBu, tert-butyl)", "note": "LaH(tBu)2 has 2 further La–C contacts at a bonding distance (2.88, 2.90 Å) and 2 further La–H contacts at a bonding distance (2.54, 2.55 Å). LaH(tBu) has 2 further La–C contacts at a bonding distance (2.94, 2.95 Å) and 2 further La–H contacts at a bonding distance (2.65, 2.67 Å).", "ωB97M-V": 2.64, "PBE0-D3(BJ)": 2.55, "r²SCAN-D4": 2.42, "B2GP-PLYP-D3(BJ)": 2.62}, {"member": "e⁻ + LaH(vinyl)2 → LaH(vinyl) + C2H3⁻ (X = vinyl, vinyl)", "note": "LaH(vinyl)2 has 2 further La–C contacts at a bonding distance (2.77 Å) and 2 further La–H contacts at a bonding distance (2.44 Å). LaH(vinyl) has 1 further La–C contact at a bonding distance (2.75 Å) and 1 further La–H contact at a bonding distance (2.43 Å).", "ωB97M-V": 2.79, "PBE0-D3(BJ)": 2.72, "r²SCAN-D4": 2.65, "B2GP-PLYP-D3(BJ)": 2.8, "CCSD(T)": 2.7}, {"member": "e⁻ + LaHCl2 → LaHCl + Cl⁻ (X = Cl)", "ωB97M-V": 1.83, "PBE0-D3(BJ)": 1.73, "r²SCAN-D4": 1.71, "B2GP-PLYP-D3(BJ)": 1.78, "CCSD(T)": 1.77}, {"member": "e⁻ + LaH(NHMe)2 → LaH(NHMe) + NHMe⁻ (X = NHMe, methylamido)", "ωB97M-V": 3.46, "PBE0-D3(BJ)": 3.36, "r²SCAN-D4": 3.3, "B2GP-PLYP-D3(BJ)": 3.4, "CCSD(T)": 3.36}, {"member": "e⁻ + LaH(NMe2)2 → LaH(NMe2) + NMe2⁻ (X = NMe2, dimethylamido)", "ωB97M-V": 3.15, "PBE0-D3(BJ)": 3.05, "r²SCAN-D4": 2.93, "B2GP-PLYP-D3(BJ)": 3.14, "CCSD(T)": 3.1}, {"member": "e⁻ + LaH(NEtMe)2 → LaH(NEtMe) + NEtMe⁻ (X = NEtMe, ethylmethylamido)", "note": "LaH(NEtMe)2 has 1 further La–H contact at a bonding distance (2.72 Å).", "ωB97M-V": 3.03, "PBE0-D3(BJ)": 2.91, "r²SCAN-D4": 2.78, "B2GP-PLYP-D3(BJ)": 3.01}, {"member": "e⁻ + LaH(OMe)2 → LaH(OMe) + OCH3⁻ (X = OMe, methoxo)", "ωB97M-V": 3.36, "PBE0-D3(BJ)": 3.17, "r²SCAN-D4": 3.13, "B2GP-PLYP-D3(BJ)": 3.29, "CCSD(T)": 3.3}, {"member": "e⁻ + LaH(OEt)2 → LaH(OEt) + OEt⁻ (X = OEt, ethoxo)", "ωB97M-V": 3.27, "PBE0-D3(BJ)": 3.09, "r²SCAN-D4": 3.02, "B2GP-PLYP-D3(BJ)": 3.18, "CCSD(T)": 3.21}, {"member": "e⁻ + LaH(OiPr)2 → LaH(OiPr) + OiPr⁻ (X = OiPr, isopropoxo)", "ωB97M-V": 3.19, "PBE0-D3(BJ)": 3.02, "r²SCAN-D4": 2.94, "B2GP-PLYP-D3(BJ)": 3.11}], "agreement": {"margin": 0.05, "all methods": {"on_each_member's_sign": {"agree": 12, "disagree": 0}, "on_each_pair's_order": {"agree": 59, "disagree": 1, "too_close_to_tell": 6}}, "PBE0-D3(BJ) against ωB97M-V": {"on_each_member's_sign": {"agree": 12, "disagree": 0}, "on_each_pair's_order": {"agree": 61, "disagree": 0, "too_close_to_tell": 5}, "mean_difference": -0.116, "mean_absolute_difference_as_percent_of_the_mean_size": 3.9, "mean_absolute_difference_in_changes_between_members_as_percent_of_their_mean_size": 13.6}, "r²SCAN-D4 against ωB97M-V": {"on_each_member's_sign": {"agree": 12, "disagree": 0}, "on_each_pair's_order": {"agree": 61, "disagree": 0, "too_close_to_tell": 5}, "mean_difference": -0.197, "mean_absolute_difference_as_percent_of_the_mean_size": 6.7, "mean_absolute_difference_in_changes_between_members_as_percent_of_their_mean_size": 14.4}, "B2GP-PLYP-D3(BJ) against ωB97M-V": {"on_each_member's_sign": {"agree": 12, "disagree": 0}, "on_each_pair's_order": {"agree": 62, "disagree": 0, "too_close_to_tell": 4}, "mean_difference": -0.03, "mean_absolute_difference_as_percent_of_the_mean_size": 1.3, "mean_absolute_difference_in_changes_between_members_as_percent_of_their_mean_size": 9.9}, "CCSD(T) against ωB97M-V": {"on_each_member's_sign": {"agree": 8, "disagree": 0}, "on_each_pair's_order": {"agree": 27, "disagree": 0, "too_close_to_tell": 1}, "mean_difference": -0.08, "mean_absolute_difference_as_percent_of_the_mean_size": 2.7, "mean_absolute_difference_in_changes_between_members_as_percent_of_their_mean_size": 5.4}}}, {"quantity": "the threshold at 0 K of dissociative ionisation, in eV", "methods_and_checks": ["A threshold is the least energy that an electron has to bring for the parts at rest, with no barrier or resonance calculated, and a negative one means that the step gives out energy. Single points in PySCF, in a triple-zeta basis with diffuse functions (quadruple zeta for CCSD(T)), on ωB97X-D3(BJ) structures, with a shared spin–orbit shift and, unless the value is vertical, zero-point energy. A member may never have been made. Each ion has the lowest form that any start reached. Other isomers weren't searched for, and may lie lower. The check that follows covers only the members that are marked as within it. On 16 measured thresholds of dissociative ionisation (of halomethanes, three hydrides and three carbonyls), ωB97M-V is off by a mean of 0.25 eV (2.1%), which passes the limit of 3% that was set beforehand, as do its trends."], "members": [{"member": "e⁻ + LaCp2H → LaCpH⁺ + Cp + 2 e⁻ (X = Cp)", "ωB97M-V": 9.35, "PBE0-D3(BJ)": 9.19, "r²SCAN-D4": 9.13, "B2GP-PLYP-D3(BJ)": 9.5}, {"member": "e⁻ + LaHEt2 → LaHEt⁺ + C2H5 + 2 e⁻ (X = Et)", "note": "LaHEt2 has 2 further La–C contacts at a bonding distance (2.90 Å) and 2 further La–H contacts at a bonding distance (2.46 Å).", "ωB97M-V": 7.76, "PBE0-D3(BJ)": 7.68, "r²SCAN-D4": 7.58, "B2GP-PLYP-D3(BJ)": 7.75, "CCSD(T)": 7.76}, {"member": "e⁻ + LaH(iPr)2 → LaH(iPr)⁺ + iPr + 2 e⁻ (X = iPr, isopropyl)", "note": "LaH(iPr)2 has 2 further La–C contacts at a bonding distance (2.90 Å) and 4 further La–H contacts at a bonding distance (2.50, 2.70 Å).", "ωB97M-V": 7.45, "PBE0-D3(BJ)": 7.35, "r²SCAN-D4": 7.26, "B2GP-PLYP-D3(BJ)": 7.47, "CCSD(T)": 7.5}, {"member": "e⁻ + LaH(tBu)2 → LaH(tBu)⁺ (rearranged) + tBu + 2 e⁻ (X = tBu, tert-butyl)", "note": "LaH(tBu)2 has 2 further La–C contacts at a bonding distance (2.88, 2.90 Å) and 2 further La–H contacts at a bonding distance (2.54, 2.55 Å). LaH(tBu)⁺ has 1 new La–C contact at a bonding distance (2.82 Å) and 1 new La–H contact at a bonding distance (2.49 Å). So this value isn't comparable with an intact ion's.", "ωB97M-V": 7.25, "PBE0-D3(BJ)": 7.12, "r²SCAN-D4": 7.03, "B2GP-PLYP-D3(BJ)": 7.3}, {"member": "e⁻ + LaH(vinyl)2 → LaH(vinyl)⁺ + C2H3 + 2 e⁻ (X = vinyl, vinyl)", "note": "LaH(vinyl)2 has 2 further La–C contacts at a bonding distance (2.77 Å) and 2 further La–H contacts at a bonding distance (2.44 Å).", "ωB97M-V": 8.59, "PBE0-D3(BJ)": 8.46, "r²SCAN-D4": 8.36, "B2GP-PLYP-D3(BJ)": 8.6, "CCSD(T)": 8.56}, {"member": "e⁻ + LaHCl2 → LaHCl⁺ + Cl + 2 e⁻ (X = Cl)", "ωB97M-V": 11.12, "PBE0-D3(BJ)": 11.06, "r²SCAN-D4": 11.1, "B2GP-PLYP-D3(BJ)": 11.09, "CCSD(T)": 11.06}, {"member": "e⁻ + LaH(NEtMe)2 → LaH(NEtMe)⁺ (rearranged) + NEtMe + 2 e⁻ (X = NEtMe, ethylmethylamido)", "note": "LaH(NEtMe)2 has 1 further La–H contact at a bonding distance (2.72 Å). LaH(NEtMe)⁺ has 1 new La–C contact at a bonding distance (2.82 Å) and 1 new La–H contact at a bonding distance (2.59 Å). So this value isn't comparable with an intact ion's.", "ωB97M-V": 8.48, "PBE0-D3(BJ)": 8.37, "r²SCAN-D4": 8.27, "B2GP-PLYP-D3(BJ)": 8.54}, {"member": "e⁻ + LaH(OMe)2 → LaH(OMe)⁺ + OCH3 + 2 e⁻ (X = OMe, methoxo)", "ωB97M-V": 9.9, "PBE0-D3(BJ)": 9.74, "r²SCAN-D4": 9.7, "B2GP-PLYP-D3(BJ)": 9.94, "CCSD(T)": 9.97}, {"member": "e⁻ + LaH(OEt)2 → LaH(OEt)⁺ + OEt + 2 e⁻ (X = OEt, ethoxo)", "note": "OEt keeps 1 imaginary mode, of up to 64i cm⁻¹, which pushing the atoms that way didn't remove.", "ωB97M-V": 9.82, "PBE0-D3(BJ)": 9.65, "r²SCAN-D4": 9.62, "B2GP-PLYP-D3(BJ)": 9.87, "CCSD(T)": 9.92}, {"member": "e⁻ + LaH(OiPr)2 → LaH(OiPr)⁺ + OiPr + 2 e⁻ (X = OiPr, isopropoxo)", "ωB97M-V": 9.91, "PBE0-D3(BJ)": 9.74, "r²SCAN-D4": 9.7, "B2GP-PLYP-D3(BJ)": 9.96}], "agreement": {"margin": 0.05, "all methods": {"on_each_member's_sign": {"agree": 10, "disagree": 0}, "on_each_pair's_order": {"agree": 43, "disagree": 0, "too_close_to_tell": 2}}, "PBE0-D3(BJ) against ωB97M-V": {"on_each_member's_sign": {"agree": 10, "disagree": 0}, "on_each_pair's_order": {"agree": 44, "disagree": 0, "too_close_to_tell": 1}, "mean_difference": -0.127, "mean_absolute_difference_as_percent_of_the_mean_size": 1.4, "mean_absolute_difference_in_changes_between_members_as_percent_of_their_mean_size": 3.1}, "r²SCAN-D4 against ωB97M-V": {"on_each_member's_sign": {"agree": 10, "disagree": 0}, "on_each_pair's_order": {"agree": 44, "disagree": 0, "too_close_to_tell": 1}, "mean_difference": -0.188, "mean_absolute_difference_as_percent_of_the_mean_size": 2.1, "mean_absolute_difference_in_changes_between_members_as_percent_of_their_mean_size": 3.5}, "B2GP-PLYP-D3(BJ) against ωB97M-V": {"on_each_member's_sign": {"agree": 10, "disagree": 0}, "on_each_pair's_order": {"agree": 44, "disagree": 0, "too_close_to_tell": 1}, "mean_difference": 0.039, "mean_absolute_difference_as_percent_of_the_mean_size": 0.5, "mean_absolute_difference_in_changes_between_members_as_percent_of_their_mean_size": 3.6}, "CCSD(T) against ωB97M-V": {"on_each_member's_sign": {"agree": 6, "disagree": 0}, "on_each_pair's_order": {"agree": 14, "disagree": 0, "too_close_to_tell": 1}, "mean_difference": 0.0217, "mean_absolute_difference_as_percent_of_the_mean_size": 0.6, "mean_absolute_difference_in_changes_between_members_as_percent_of_their_mean_size": 4.4}}}, {"quantity": "the threshold at 0 K of dissociative attachment, with the electron on what remains, in eV", "methods_and_checks": ["A threshold is the least energy that an electron has to bring for the parts at rest, with no barrier or resonance calculated, and a negative one means that the step gives out energy. Single points in PySCF, in a triple-zeta basis with diffuse functions (quadruple zeta for CCSD(T)), on ωB97X-D3(BJ) structures, with a shared spin–orbit shift and, unless the value is vertical, zero-point energy. A member may never have been made. Each ion has the lowest form that any start reached. Other isomers weren't searched for, and may lie lower. Thresholds of attachment aren't checked against measurements."], "members": [{"member": "e⁻ + LaCp2H → LaCpH⁻ + Cp (X = Cp)", "ωB97M-V": 3.91, "PBE0-D3(BJ)": 3.64, "r²SCAN-D4": 3.49, "B2GP-PLYP-D3(BJ)": 3.97}, {"member": "e⁻ + LaHEt2 → LaHEt⁻ (rearranged) + C2H5 (X = Et)", "note": "LaHEt2 has 2 further La–C contacts at a bonding distance (2.90 Å) and 2 further La–H contacts at a bonding distance (2.46 Å). LaHEt⁻ has 1 stretched or broken La–H bond (3.71 Å). So this value isn't comparable with an intact ion's. In the reference determinant of CCSD(T), LaHEt⁻ is a mixture of spins (⟨S²⟩ is 0.40, against 0.00 for a pure singlet), which makes CCSD(T) less sure.", "ωB97M-V": 2.1, "PBE0-D3(BJ)": 1.99, "r²SCAN-D4": 1.98, "B2GP-PLYP-D3(BJ)": 1.97, "CCSD(T)": 1.85}, {"member": "e⁻ + LaH(iPr)2 → LaH(iPr)⁻ (rearranged) + iPr (X = iPr, isopropyl)", "note": "LaH(iPr)2 has 2 further La–C contacts at a bonding distance (2.90 Å) and 4 further La–H contacts at a bonding distance (2.50, 2.70 Å). LaH(iPr)⁻ has 2 stretched or broken La–H bonds (3.55, 3.73 Å). So this value isn't comparable with an intact ion's. In the reference determinant of CCSD(T), LaH(iPr)⁻ is a mixture of spins (⟨S²⟩ is 0.45, against 0.00 for a pure singlet), which makes CCSD(T) less sure.", "ωB97M-V": 2.02, "PBE0-D3(BJ)": 1.83, "r²SCAN-D4": 1.71, "B2GP-PLYP-D3(BJ)": 1.94, "CCSD(T)": 1.8}, {"member": "e⁻ + LaH(tBu)2 → LaH(tBu)⁻ + tBu (X = tBu, tert-butyl)", "note": "LaH(tBu)2 has 2 further La–C contacts at a bonding distance (2.88, 2.90 Å) and 2 further La–H contacts at a bonding distance (2.54, 2.55 Å).", "ωB97M-V": 1.81, "PBE0-D3(BJ)": 1.69, "r²SCAN-D4": 1.47, "B2GP-PLYP-D3(BJ)": 1.79}, {"member": "e⁻ + LaH(vinyl)2 → LaH(vinyl)⁻ + C2H3 (X = vinyl, vinyl)", "note": "LaH(vinyl)2 has 2 further La–C contacts at a bonding distance (2.77 Å) and 2 further La–H contacts at a bonding distance (2.44 Å). In the reference determinant of CCSD(T), LaH(vinyl)⁻ is a mixture of spins (⟨S²⟩ is 0.47, against 0.00 for a pure singlet), which makes CCSD(T) less sure.", "ωB97M-V": 2.83, "PBE0-D3(BJ)": 2.68, "r²SCAN-D4": 2.47, "B2GP-PLYP-D3(BJ)": 2.74, "CCSD(T)": 2.54}, {"member": "e⁻ + LaHCl2 → LaHCl⁻ + Cl (X = Cl)", "note": "In the reference determinant of CCSD(T), LaHCl⁻ is a mixture of spins (⟨S²⟩ is 0.50, against 0.00 for a pure singlet), which makes CCSD(T) less sure.", "ωB97M-V": 4.38, "PBE0-D3(BJ)": 4.33, "r²SCAN-D4": 4.27, "B2GP-PLYP-D3(BJ)": 4.27, "CCSD(T)": 4.11}, {"member": "e⁻ + LaH(NEtMe)2 → LaH(NEtMe)⁻ + NEtMe (X = NEtMe, ethylmethylamido)", "note": "LaH(NEtMe)2 has 1 further La–H contact at a bonding distance (2.72 Å).", "ωB97M-V": 2.95, "PBE0-D3(BJ)": 2.84, "r²SCAN-D4": 2.81, "B2GP-PLYP-D3(BJ)": 2.96}, {"member": "e⁻ + LaH(OMe)2 → LaH(OMe)⁻ + OCH3 (X = OMe, methoxo)", "ωB97M-V": 4.16, "PBE0-D3(BJ)": 3.96, "r²SCAN-D4": 4.03, "B2GP-PLYP-D3(BJ)": 4.13, "CCSD(T)": 3.98}, {"member": "e⁻ + LaH(OEt)2 → LaH(OEt)⁻ + OEt (X = OEt, ethoxo)", "note": "In the reference determinant of CCSD(T), LaH(OEt)⁻ is a mixture of spins (⟨S²⟩ is 0.36, against 0.00 for a pure singlet), which makes CCSD(T) less sure. OEt keeps 1 imaginary mode, of up to 64i cm⁻¹, which pushing the atoms that way didn't remove.", "ωB97M-V": 4.14, "PBE0-D3(BJ)": 3.94, "r²SCAN-D4": 3.88, "B2GP-PLYP-D3(BJ)": 4.12, "CCSD(T)": 4.02}, {"member": "e⁻ + LaH(OiPr)2 → LaH(OiPr)⁻ + OiPr (X = OiPr, isopropoxo)", "ωB97M-V": 4.26, "PBE0-D3(BJ)": 4.07, "r²SCAN-D4": 4.13, "B2GP-PLYP-D3(BJ)": 4.25}], "agreement": {"margin": 0.05, "all methods": {"on_each_member's_sign": {"agree": 10, "disagree": 0}, "on_each_pair's_order": {"agree": 42, "disagree": 0, "too_close_to_tell": 3}}, "PBE0-D3(BJ) against ωB97M-V": {"on_each_member's_sign": {"agree": 10, "disagree": 0}, "on_each_pair's_order": {"agree": 44, "disagree": 0, "too_close_to_tell": 1}, "mean_difference": -0.159, "mean_absolute_difference_as_percent_of_the_mean_size": 4.9, "mean_absolute_difference_in_changes_between_members_as_percent_of_their_mean_size": 6.1}, "r²SCAN-D4 against ωB97M-V": {"on_each_member's_sign": {"agree": 10, "disagree": 0}, "on_each_pair's_order": {"agree": 44, "disagree": 0, "too_close_to_tell": 1}, "mean_difference": -0.232, "mean_absolute_difference_as_percent_of_the_mean_size": 7.1, "mean_absolute_difference_in_changes_between_members_as_percent_of_their_mean_size": 11.4}, "B2GP-PLYP-D3(BJ) against ωB97M-V": {"on_each_member's_sign": {"agree": 10, "disagree": 0}, "on_each_pair's_order": {"agree": 42, "disagree": 0, "too_close_to_tell": 3}, "mean_difference": -0.042, "mean_absolute_difference_as_percent_of_the_mean_size": 1.7, "mean_absolute_difference_in_changes_between_members_as_percent_of_their_mean_size": 5.8}, "CCSD(T) against ωB97M-V": {"on_each_member's_sign": {"agree": 6, "disagree": 0}, "on_each_pair's_order": {"agree": 13, "disagree": 0, "too_close_to_tell": 2}, "mean_difference": -0.222, "mean_absolute_difference_as_percent_of_the_mean_size": 6.8, "mean_absolute_difference_in_changes_between_members_as_percent_of_their_mean_size": 6.0}}}]}